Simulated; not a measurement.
{"material": "Ni₃In₇ with Pt on 1 of 6 Ni sites and Bi on 3 of 14 In sites", "family": "alloyed compounds of solder joints and wire bonds", "design": {"compound": "Ni3In7", "pad_additive": "Pt", "pad_percent": 10, "solder_additive": "Bi", "solder_percent": 20}, "formula": "Ni5PtIn11Bi3", "started_from": "a structure of the plain compound from a list of calculated crystals, copied from a like compound's, which a learned potential may have relaxed", "space_group_of_that_start": "Im-3m", "method": "r²SCAN, at 0 K, with the cell and atoms relaxed and without spin–orbit coupling", "check_against_measurements": {"summary": "For plain compounds the change of volume passed its check against diffraction, where differences between two missed by 1.6 percentage points (root mean square, 106 crystals), or 2.1 for those of Fe and Co (19). So did an additive's effect on it in alloys without Fe or Co, missing by 0.8 in 10 series. The heat was compared with calorimetry on 52 crystals, and on 11 additions, whose effects it missed by 3.7 kJ for each mole of atoms, against a bar of 2.5, and the energy above rivals is unchecked.", "properties": {"change of volume": {"bar": "missed, with an error in an additive's effect of 1.01 percentage points in alloys with Fe or Co, the only ones that missed, against a bar of 1 and 1.7 for predicting no change", "least_change_taken_as_resolved": "2.2 percentage points"}, "heat of reaction": {"bar": "missed, with an error in a change of 11 kJ for each mole of atoms, against a bar of 8 and 27 for predicting no change", "least_change_taken_as_resolved": "11.1 kJ/mol of atoms"}}}, "warnings": "The compound is in the lowest of the ordered structures that were tried, which isn't always the one that is known, and it may form only when hot or under pressure. Most measured compounds of Cu, Ni, Fe and Co give out more heat than is calculated, so a positive heat needn't mean that one doesn't form. The rivals are the elements and a list of binary compounds, calculated in the same way, with no solid solutions or ternary compounds. Phonons aren't tested.", "volume_change_on_forming_from_the_solid_elements_percent": -11.33, "heat_of_formation_kJ_per_mole_of_atoms": -13.45, "energy_above_its_rivals_kJ_per_mole_of_atoms": 9.24, "rivals_lowest_mixture_by_shares_of_the_atoms": {"Bi": 0.15, "Ni2In3": 0.4, "Ni3In7": 0.3, "PtIn2": 0.15}, "largest_move_of_an_atom_on_relaxing_angstrom": 0.14, "largest_strain_of_the_cells_shape_percent": 0.3, "passes_the_test_of_stability": false, "test_of_stability": "On relaxing, no atom moves by over 0.6 Å and the cell's shape strains by at most 12%. The crystal also lies at most 5 kJ for each mole of atoms above its rivals, or, if the compound without additives already lies above its own rivals, at most 5 kJ more than that.", "volume_cubic_angstrom_per_atom": 20.723, "density_g_per_cm3": 9.529, "structure_before_relaxing": {"cell_angstrom": [[4.691, -6.6341, 0.0], [4.691, 6.6341, 0.0], [-4.691, 0.0, 6.6341]], "symbols": ["In", "Bi", "In", "In", "In", "Bi", "Bi", "In", "In", "In", "In", "In", "In", "In", "Ni", "Ni", "Ni", "Pt", "Ni", "Ni"], "fractional_positions": [[0.5, 0.25, 0.75], [0.67662, -0.0, 0.0], [0.32338, 0.0, 0.0], [0.75, 0.25, 0.5], [0.25, 0.5, 0.75], [-0.0, 0.0, 0.32338], [-0.0, 0.67662, 0.0], [0.67662, 0.67662, 0.67662], [0.75, 0.5, 0.25], [-0.0, 0.0, 0.67662], [0.0, 0.32338, 0.0], [0.25, 0.75, 0.5], [0.32338, 0.32338, 0.32338], [0.5, 0.75, 0.25], [0.0, 0.34711, 0.34711], [0.34711, 0.0, 0.34711], [0.0, 0.65289, 0.65289], [0.34711, 0.34711, 0.0], [0.65289, 0.65289, 0.0], [0.65289, 0.0, 0.65289]]}, "structure_after_relaxing": {"cell_angstrom": [[4.7017, -6.6287, -0.0075], [4.7017, 6.6287, -0.0075], [-4.7124, 0.0, 6.6568]], "symbols": ["In", "Bi", "In", "In", "In", "Bi", "Bi", "In", "In", "In", "In", "In", "In", "In", "Ni", "Ni", "Ni", "Pt", "Ni", "Ni"], "fractional_positions": [[0.50527, 0.25067, 0.74386], [0.6589, -0.00706, -0.01206], [0.31165, 0.00108, 0.00482], [0.74883, 0.25275, 0.49823], [0.25067, 0.50527, 0.74386], [0.01102, 0.01102, 0.34499], [-0.00706, 0.6589, -0.01206], [0.6711, 0.6711, 0.66558], [0.75908, 0.50579, 0.25763], [-0.01069, -0.01069, 0.68402], [0.00108, 0.31165, 0.00482], [0.25275, 0.74883, 0.49823], [0.32784, 0.32784, 0.33009], [0.50579, 0.75908, 0.25763], [0.00033, 0.35487, 0.35091], [0.35487, 0.00033, 0.35091], [0.00422, 0.64886, 0.64463], [0.35433, 0.35433, -0.00282], [0.65116, 0.65116, 0.0021], [0.64886, 0.00422, 0.64463]]}, "additives_sites": "One ordered arrangement, the lowest that the learned potential PET-MAD found on relaxing candidates. It also gave the starting volume.", "run_times": ["search of arrangements with the learned potential PET-MAD (20 atoms): 49 s on 16 vCPUs (AMD EPYC).", "r²SCAN relaxation of the cell, 2 runs (20 atoms): 522 to 819 s each on 16 vCPUs (AMD EPYC).", "r²SCAN bands in the DFT code (20 atoms): 127 s on 16 vCPUs (AMD EPYC)."]}